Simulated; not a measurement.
{"formula": "Pd13Zn3", "space_group": "Amm2", "property": "electric field gradients and quadrupole couplings", "method": {"name": "r²SCAN", "program": "our DFT code", "known_error": "In our tests on 74 crystals, 83 quadrupole couplings of various elements lay typically 10% from the measured ones, and within 25% four times in five, though small ones can be far off."}, "notes": ["The gradients are for atoms at rest. Vzz is the tensor's principal value of largest size. A coupling is the size of eQVzz/h, for the isotope's tabulated quadrupole moment Q (Stone, IAEA, INDC(NDS)-0833, 2021). A site's number counts its element's sites in the structure's order."], "caution": "Some of these results are doubtful; see the notes after them.", "structure": {"cell": {"a": 7.817, "b": 7.59, "c": 7.884}, "sites": [["Pd", "2a", 0, 0, 0], ["Pd", "2a", 0, 0, 0.497], ["Pd", "2b", 0.5, 0, 0.0037], ["Pd", "4c", 0.2554, 0, 0.247], ["Pd", "4d", 0, 0.2455, 0.7483], ["Pd", "4e", 0.5, 0.2272, 0.7416], ["Pd", "8f", 0.2545, 0.2436, 0.4989], ["Zn", "2b", 0.5, 0, 0.4767], ["Zn", "4c", 0.2419, 0, 0.7565]], "relaxed_in": "r²SCAN", "starting_structure": "a calculated one from the Alexandria database"}, "values": {"sites": {"Pd1": {"Vzz_1e21_V_per_m2": -1.81, "asymmetry": 0.87, "isotope": "105Pd", "quadrupole_coupling_size_MHz": 29.0, "highest_NQR_line_MHz": 7.82}, "Pd2": {"Vzz_1e21_V_per_m2": 1.59, "asymmetry": 0.99, "isotope": "105Pd", "quadrupole_coupling_size_MHz": 25.4, "highest_NQR_line_MHz": 6.73}, "Pd3": {"Vzz_1e21_V_per_m2": 2.34, "asymmetry": 0.4, "isotope": "105Pd", "quadrupole_coupling_size_MHz": 37.3, "highest_NQR_line_MHz": 10.9}, "Pd4": {"Vzz_1e21_V_per_m2": -1.18, "asymmetry": 0.88, "isotope": "105Pd", "quadrupole_coupling_size_MHz": 18.8, "highest_NQR_line_MHz": 5.08}, "Pd5": {"Vzz_1e21_V_per_m2": 0.94, "asymmetry": 0.99, "isotope": "105Pd", "quadrupole_coupling_size_MHz": 14.9, "highest_NQR_line_MHz": 3.96}, "Pd6": {"Vzz_1e21_V_per_m2": 1.68, "asymmetry": 0.67, "isotope": "105Pd", "quadrupole_coupling_size_MHz": 26.8, "highest_NQR_line_MHz": 7.48}, "Pd7": {"Vzz_1e21_V_per_m2": 1.55, "asymmetry": 0.23, "isotope": "105Pd", "quadrupole_coupling_size_MHz": 24.7, "highest_NQR_line_MHz": 7.33}, "Zn1": {"Vzz_1e21_V_per_m2": 1.08, "asymmetry": 0.04, "Vzz_axis": "along c", "isotope": "67Zn", "quadrupole_coupling_size_MHz": 3.2, "highest_NQR_line_MHz": 0.958}, "Zn2": {"Vzz_1e21_V_per_m2": 1.41, "asymmetry": 0.14, "Vzz_axis": "at 80° to its shortest bond (to Pd)", "isotope": "67Zn", "quadrupole_coupling_size_MHz": 4.16, "highest_NQR_line_MHz": 1.24}}}, "ground_state": {"method": "r²SCAN", "program": "our DFT code", "energy_above_hull_meV_per_atom": 15, "magnetic_order": "none"}, "notes_on_the_results": {"notes": ["The gradient at Pd1, Pd2, Pd3, Pd4, Pd5, Pd6 and Pd7 is what is left of large parts that cancel. In our repeats of gradients over 0.3 × 10²¹ V/m² that passed our other checks, our DFT code's and VASP's sizes differed by over a quarter at 3 of 36 sites of Pd and 12 of 55 of Pt.", "At Pd1, Pd2, Pd3, Pd4, Pd5, Pd6 and Pd7, a coarser mesh of k-points may change the gradient by up to a quarter, or by 0.04 × 10²¹ V/m² where it is small.", "Where the asymmetry is near 1, Vzz's sign and axis say little."]}, "run_times": {"this_property": ["Our DFT code, r²SCAN single point with electric field gradients, 2 runs (16 atoms): 27 s (392 k-points) and 59 s (810 k-points) on 16 vCPUs (AMD EPYC)."]}}